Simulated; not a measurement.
{"formula": "Ti45Se16", "space_group": "C2/m", "property": "a calculation that gave no result", "of": {"calculation": "the phonons' Boltzmann equation", "settings": {"functional": "r2SCAN", "temperature": 300, "grain": 100}}, "method": {"name": "the phonons' Boltzmann equation, for the crystal as relaxed in r²SCAN", "program": "dft"}, "notes": ["The remaining notes are on the crystal's structure and ground state.", "r²SCAN can give a metal moments that are too large, or that the real one lacks, and can choose the wrong order."], "structure": {"cell": {"a": 35.448, "b": 3.451, "c": 16.431, "beta": 91.44}, "sites": [["Ti", "2a", 0, 0, 0], ["Ti", "4i", 0.0068, 0, 0.7043], ["Ti", "4i", 0.0375, 0, 0.5444], ["Ti", "4i", 0.0869, 0, 0.9487], ["Ti", "4i", 0.088, 0, 0.3728], ["Ti", "4i", 0.1031, 0, 0.1628], ["Ti", "4i", 0.1339, 0, 0.5646], ["Ti", "4i", 0.1796, 0, 0.2942], ["Ti", "4i", 0.1865, 0, 0.7507], ["Ti", "4i", 0.2166, 0, 0.4805], ["Ti", "4i", 0.2201, 0, 0.0142], ["Ti", "4i", 0.2642, 0, 0.6377], ["Ti", "4i", 0.2722, 0, 0.8434], ["Ti", "4i", 0.2899, 0, 0.1163], ["Ti", "4i", 0.2997, 0, 0.4021], ["Ti", "4i", 0.3432, 0, 0.5695], ["Ti", "4i", 0.3564, 0, 0.9707], ["Ti", "4i", 0.3783, 0, 0.1689], ["Ti", "4i", 0.4325, 0, 0.3341], ["Ti", "4i", 0.4404, 0, 0.9415], ["Ti", "4i", 0.4476, 0, 0.7479], ["Ti", "4i", 0.4713, 0, 0.1311], ["Ti", "4i", 0.4794, 0, 0.5909], ["Se", "4i", 0.027, 0, 0.1497], ["Se", "4i", 0.0702, 0, 0.7891], ["Se", "4i", 0.1594, 0, 0.9141], ["Se", "4i", 0.1736, 0, 0.135], ["Se", "4i", 0.2585, 0, 0.2591], ["Se", "4i", 0.3605, 0, 0.3173], ["Se", "4i", 0.3755, 0, 0.7186], ["Se", "4i", 0.4125, 0, 0.5045]], "relaxed_in": "r²SCAN", "starting_structure": "a calculated one from the Materials Project"}, "ground_state": {"method": "r²SCAN", "program": "dft", "energy_above_hull_meV_per_atom": 0, "magnetic_order": "antiferromagnetic"}, "notes_on_the_results": {"notes": ["The conductivity isn't settled, since in 2 of the first 2 pairs of displaced supercells the electrons settled with other magnetic moments than the crystal's at rest. The supercells have other k-points and another smearing than the ground state, which can change a metal's moments too."]}, "run_times": {"this_calculation": ["Drawing of randomly displaced supercells: 10 s on 4 vCPUs (Intel Xeon).", "r²SCAN single point, 2 runs (305 atoms, 2×2×2 k-mesh, spin-polarised): 77 to 85 min each on 32 vCPUs (Intel Xeon).", "r²SCAN single point, 2 runs (183 atoms, 12 k-points, spin-polarised): 93 to 96 min each on 16 vCPUs (Intel Xeon).", "Together these used 137 vCPU-hours."]}}